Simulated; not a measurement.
{"material": "AlN with In on 8.33% of the cation sites, with the dopants filling whole columns along c, stress-free", "series": ["AlN with 4 In on cation sites, in a cell of 48 formula units, stress-free: the dopants' arrangement changes", "AlN with 4 X on cation sites, in a cell of 48 formula units, with the dopants filling whole columns along c, stress-free: the element X changes", "AlN with n In on cation sites, in a cell of 48 formula units, with the dopants filling whole columns along c, stress-free: the number n changes"], "method": "Plane-wave PAW DFT in our DFT code, with static nuclei, in a neutral periodic cell of 48 formula units, Al44In4N48. Structures were searched with the learned potential PET-MAD, which also proposed the steps, and relaxed on r²SCAN+rVV10's forces at the k-point (¼, ¼, ¼). Values in r²SCAN, PBEsol and LDA are each relaxed again in that functional, on its own lattice, and HSE06's are single points on the r²SCAN+rVV10 structures. Energies, gaps and charges are taken on four k-points that include Γ, after a search for lower electronic states, which also tries spin in the main method, and in the others if the gap is narrow. A gap is between the last filled and the first empty level there, a defect's included. The smooth cutoff is centred at 570 eV, or 510 eV in HSE06. The cell's size and c/a are free, and it keeps its hexagonal shape. Coordinations are Hoppe's effective ones, with their weighted bond lengths. The dopants' and vacancies' sites aren't searched again in the reversed state, so it can differ in energy. Uniform reversal is a climbing elastic band on which the columns of atoms along c are held in step. The atoms are otherwise free. A barrier is its top over the starting state. That top wasn't tested for a second unstable direction, so a lower way may lie beside it. The polarisation is half the charge that a reversal moves along c, by Berry phases. Those phases, and the images' and the reversed state's energies, are at (¼, ¼, ¼). The steepest slope is the field along c at which the band's own path would run downhill throughout. Nothing is relaxed in a field, so it only estimates the intrinsic coercive field. Real films switch by nuclei and moving walls, at lower fields. The free path holds no atoms, and its barrier depends on the cell's size. It was searched with PET-MAD, on which its way between the saddles rests. The other methods have only the saddle that is highest in the main one.", "known_errors": ["The checks against measurements give mean differences, for r²SCAN+rVV10 unless another method is named. Our marks were set beforehand. A value's is in brackets, and changes between compositions or stresses have to be within 50% of their size, with 80% going the right way.", "The polarisation, against the remanent one of AlScN, AlBN, AlYN, AlGdN, GaScN and ZnMgO films: 7% off on 15 values (mark 10%); the changes are 37% off; 6 of 6 go the right way. This met our marks.", "The steepest slope of a uniform reversal's energy against its polarisation, in stress-free cells, against alloy films' coercive fields: 4.0 times as large on 9 values (mark 50%). This missed our marks. In clamped AlScN it's 6 times. Films switch by nuclei and moving walls.", "That slope's relative changes, against those of coercive fields: the changes are 39% off; 12 of 14 go the right way. This met our marks.", "Barriers have no measured values. Other dopants weren't checked, nor the effects of vacancies.", "VASP's r²SCAN+rVV10 differs by 1% on 6 barriers (of 228 meV per formula unit on average).", "In undoped crystals, on 24 barriers (of 409 meV per formula unit on average), the differences from the RPA are 3% for r²SCAN+rVV10, 4% for r²SCAN, 8% for PBEsol, 4% for LDA and 2% for HSE06.", "The free path is searched twice, the second time harder, and the lower sound one is kept. ", "Our DFT code warns that the Berry phases' mesh is coarse, but 2×2×4 k-points changed 7 polarisations by 0.2% at most.", "Another quasi-random arrangement of the dopants changed 12 uniform barriers by 4% on average, and 19 meV per formula unit at most."], "starting_state": {"r²SCAN+rVV10": {"a_A": 3.138, "c_A": 5.035, "c_over_a": 1.605, "mean_u": 0.3812, "least_and_most_buckling_of_a_column_A": [0.36, 0.65], "volume_per_cation_site_A3": 21.46, "by_element": {"Al": {"coordination": 4.0, "bond_A": 1.894, "bader_charge_e": 2.5}, "In": {"coordination": 4.0, "bond_A": 2.122, "bader_charge_e": 1.56}, "N": {"coordination": 3.9, "bond_A": 1.901, "bader_charge_e": -2.42}}}, "gap_eV": {"r²SCAN+rVV10": 4.11, "HSE06": 4.89}}, "uniform_reversal": {"by the layered hexagonal structure": {"motion": "Each buckled layer flattens, and buckles the other way.", "barrier_meV_per_formula_unit": {"r²SCAN+rVV10": 289.5, "r²SCAN": 299.1, "PBEsol": 254.4, "LDA": 255.7, "HSE06": 288.1}, "polarisation_uC_per_cm2": {"r²SCAN+rVV10": 132.6, "r²SCAN": 132.3, "PBEsol": 131.8, "LDA": 134.0}, "steepest_slope_as_a_field_there_and_back_MV_per_cm": {"r²SCAN+rVV10": [36.3, 36.3], "r²SCAN": [36.9, 37.0], "PBEsol": [31.9, 32.2], "LDA": [33.0, 33.0]}, "reversed_state's_energy_meV_per_formula_unit": {"r²SCAN+rVV10": 0.0, "r²SCAN": 0.0, "PBEsol": 0.0, "LDA": 0.0}, "r²SCAN+rVV10": {"anions'_mean_travel_against_the_cations_A": 1.196, "effective_charge_of_an_anion_over_that_travel_e": -2.97, "images": {"charge_switched_uC_per_cm2": [0.0, 8.0, 18.7, 34.1, 57.0, 89.3, 133.6, 175.8, 207.6, 230.7, 246.4, 257.2, 265.2], "energy_meV_per_formula_unit": [0.0, 20.6, 71.2, 142.9, 222.8, 278.9, 289.8, 279.1, 224.6, 144.4, 71.2, 20.6, 0.0], "largest_force_left_eV_per_A": 0.05}}, "top": {"r²SCAN+rVV10": {"a_A": 3.321, "c_A": 4.242, "c_over_a": 1.278, "mean_u": 0.5008, "least_and_most_buckling_of_a_column_A": [0.0, 0.0], "volume_per_cation_site_A3": 20.26, "by_element": {"Al": {"coordination": 4.5, "bond_A": 1.95, "bader_charge_e": 2.52}, "In": {"coordination": 5.0, "bond_A": 2.123, "bader_charge_e": 1.68}, "N": {"coordination": 4.5, "bond_A": 1.96, "bader_charge_e": -2.45}}}, "gap_eV": {"r²SCAN+rVV10": 3.23, "HSE06": 3.99}}}}, "lowest_free_path_found": {"search": "PET-MAD relaxed 10 paths, towards 1 reversed state. The one that was kept, by its r²SCAN+rVV10 top, began as the route by the layered hexagonal structure, taken by single columns. It has 20 high summits in PET-MAD, of which r²SCAN+rVV10 refined 1.", "barrier_meV_per_formula_unit": {"r²SCAN+rVV10": 92.9, "r²SCAN": 88.9, "PBEsol": 90.6, "LDA": 94.4, "HSE06": 89.3}, "r²SCAN+rVV10": {"barrier_eV_per_cell": 4.46, "barrier_over_the_lowest_uniform_one": 0.32, "columns_at_the_top": {"under a fifth of the way": 7, "on their way": 1, "over four fifths of the way": 16}}, "top": {"r²SCAN+rVV10": {"a_A": 3.148, "c_A": 5.108, "c_over_a": 1.623, "mean_u": 0.5468, "least_and_most_buckling_of_a_column_A": [-0.68, 0.69], "volume_per_cation_site_A3": 21.91, "by_element": {"Al": {"coordination": 3.9, "bond_A": 1.888, "bader_charge_e": 2.5}, "In": {"coordination": 3.9, "bond_A": 2.12, "bader_charge_e": 1.57}, "N": {"coordination": 3.8, "bond_A": 1.896, "bader_charge_e": -2.42}}}, "gap_eV": {"r²SCAN+rVV10": 3.69, "HSE06": 4.45}}}, "changes": {"from": "AlN with In on 8.33% of the cation sites, stress-free", "the barrier to uniform reversal by the layered hexagonal structure, in meV per formula unit": {"r²SCAN+rVV10": 23.1, "r²SCAN": 23.0, "PBEsol": 20.7, "LDA": 19.9, "HSE06": 22.4, "methods_agree_on_the_sign": "yes"}, "the barrier on the lowest free path found, in meV per formula unit": {"r²SCAN+rVV10": 0.1, "r²SCAN": 0.2, "PBEsol": -0.2, "LDA": -0.3, "HSE06": 0.4, "methods_agree_on_the_sign": "too close to tell"}, "the polarisation that reverses by the layered hexagonal structure, in μC/cm²": {"r²SCAN+rVV10": 0.1, "r²SCAN": 0.0, "PBEsol": 0.1, "LDA": 0.1, "methods_agree_on_the_sign": "too close to tell"}}, "r²SCAN+rVV10_structure_at_the_top_by_the_layered_hexagonal_structure": {"cell_A": [[9.962, 0.0, 0.0], [0.0, 11.504, 0.0], [0.0, 0.0, 8.485]], "fractional_positions": {"Al": "0.9977 0.0021 0.9701; 0.1631 0.2564 0.9701; 0.0019 0.1676 0.2201; 0.1654 0.4193 0.2201; 0.9977 0.0021 0.4701; 0.1631 0.2564 0.4701; 0.0019 0.1676 0.7201; 0.1654 0.4193 0.7201; 0.9981 0.4990 0.9701; 0.1638 0.7439 0.9701; 0.0023 0.6645 0.2201; 0.1588 0.9115 0.2201; 0.9981 0.4990 0.4701; 0.1638 0.7439 0.4701; 0.0023 0.6645 0.7201; 0.1588 0.9115 0.7201; 0.5021 0.2531 0.9701; 0.3311 0.1753 0.2201; 0.4979 0.4136 0.2201; 0.5021 0.2531 0.4701; 0.3311 0.1753 0.7201; 0.4979 0.4136 0.7201; 0.3331 0.4991 0.9701; 0.4959 0.7488 0.9701; 0.3292 0.6648 0.2201; 0.5041 0.9178 0.2201; 0.3331 0.4991 0.4701; 0.4959 0.7488 0.4701; 0.3292 0.6648 0.7201; 0.5041 0.9178 0.7201; 0.6708 0.0019 0.9701; 0.8346 0.2474 0.9701; 0.6669 0.1675 0.2201; 0.8369 0.4102 0.2201; 0.6708 0.0019 0.4701; 0.8346 0.2474 0.4701; 0.6669 0.1675 0.7201; 0.8369 0.4102 0.7201; 0.6689 0.4914 0.9701; 0.8411 0.7552 0.9701; 0.8362 0.9228 0.2201; 0.6689 0.4914 0.4701; 0.8411 0.7552 0.4701; 0.8362 0.9228 0.7201", "In": "0.3308 0.0014 0.9701; 0.3308 0.0014 0.4701; 0.6691 0.6653 0.2201; 0.6691 0.6653 0.7201", "N": "0.0011 0.0039 0.2205; 0.1636 0.2544 0.2205; 0.0020 0.1675 0.4705; 0.1650 0.4206 0.4705; 0.0011 0.0039 0.7205; 0.1636 0.2544 0.7205; 0.0020 0.1675 0.9705; 0.1650 0.4206 0.9705; 0.9981 0.4992 0.2205; 0.1659 0.7460 0.2205; 0.9988 0.6628 0.4705; 0.1486 0.9057 0.4705; 0.9981 0.4992 0.7205; 0.1659 0.7460 0.7205; 0.9988 0.6628 0.9705; 0.1486 0.9057 0.9705; 0.3304 0.0027 0.2204; 0.5010 0.2491 0.2205; 0.3316 0.1859 0.4705; 0.4990 0.4176 0.4705; 0.3304 0.0027 0.7204; 0.5010 0.2491 0.7205; 0.3316 0.1859 0.9705; 0.4990 0.4176 0.9705; 0.3334 0.4988 0.2205; 0.4833 0.7562 0.2206; 0.3314 0.6642 0.4705; 0.5166 0.9104 0.4705; 0.3334 0.4988 0.7205; 0.4833 0.7562 0.7206; 0.3314 0.6642 0.9705; 0.5166 0.9104 0.9705; 0.6685 0.0025 0.2205; 0.8351 0.2460 0.2205; 0.6666 0.1679 0.4705; 0.8364 0.4123 0.4705; 0.6685 0.0025 0.7205; 0.8351 0.2460 0.7205; 0.6666 0.1679 0.9705; 0.8364 0.4123 0.9705; 0.6684 0.4808 0.2205; 0.8514 0.7609 0.2205; 0.6696 0.6640 0.4704; 0.8340 0.9207 0.4705; 0.6684 0.4808 0.7205; 0.8514 0.7609 0.7205; 0.6696 0.6640 0.9704; 0.8340 0.9207 0.9705"}}, "run_times": ["one route's r²SCAN+rVV10 relaxations and elastic bands in our DFT code, with starts and steps from PET-MAD (96 atoms): 500 s on 8 vCPUs (AMD EPYC).", "a search for paths with PET-MAD, and its r²SCAN+rVV10 saddles in our DFT code, 2 runs (96 atoms): 3,534 to 6,471 s each on 8 vCPUs (AMD EPYC, Intel Xeon).", "r²SCAN+rVV10 single points in our DFT code, with a search for lower electronic states and Bader charges (96 atoms): 368 s on 8 vCPUs (Intel Xeon).", "the phases, bands and saddle relaxed again in r²SCAN, in our DFT code, with steps from PET-MAD (96 atoms): 897 s on 8 vCPUs (Intel Xeon).", "r²SCAN single points in our DFT code, with a search for lower electronic states (96 atoms): 125 s on 8 vCPUs (Intel Xeon).", "the phases, bands and saddle relaxed again in PBEsol, in our DFT code, with steps from PET-MAD (96 atoms): 268 s on 8 vCPUs (Intel Xeon).", "PBEsol single points in our DFT code, with a search for lower electronic states (96 atoms): 58 s on 8 vCPUs (Intel Xeon).", "the phases, bands and saddle relaxed again in LDA, in our DFT code, with steps from PET-MAD (96 atoms): 682 s on 8 vCPUs (Intel Xeon).", "LDA single points in our DFT code, with a search for lower electronic states (96 atoms): 134 s on 8 vCPUs (Intel Xeon).", "HSE06 single points in our DFT code, with a search for lower electronic states (96 atoms): 704 s on 16 vCPUs (AMD EPYC).", "r²SCAN+rVV10 single points in our DFT code, with a search for lower electronic states and Berry phases (96 atoms): 304 s on 8 vCPUs (Intel Xeon).", "r²SCAN single points in our DFT code, with a search for lower electronic states and Berry phases (96 atoms): 117 s on 8 vCPUs (AMD EPYC).", "PBEsol single points in our DFT code, with a search for lower electronic states and Berry phases (96 atoms): 70 s on 8 vCPUs (AMD EPYC).", "LDA single points in our DFT code, with a search for lower electronic states and Berry phases (96 atoms): 57 s on 8 vCPUs (AMD EPYC)."]}